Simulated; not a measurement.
{"formula": "Cu2MgF8", "space_group": "P2_1/c", "property": "relaxed structure and formation energy", "method": {"name": "r²SCAN", "program": "dft", "known_error": "On oxides and halides in our tests, it missed measured formation enthalpies by 0.07 eV per atom and volumes by 1% on average. Its competing phases and elements may have used any of our builds. Put on one zero, their energies agreed within 0.13 meV per atom in nine of ten, but about one magnetic run in fifty ended in another state."}, "notes": ["A learned potential took the relaxation's first steps, and DFT finished it. No distortion of lower symmetry was looked for, except any that an order of spins or orbitals brings, so the crystal may be unstable against one.", "The hull is built from a list of measured and predicted phases of these elements, in the same method. Most of those were relaxed by a learned potential and then loosely by DFT, which in a few left the potential's cell as it was.", "In our tests the cohesive energies of 22 transition metals missed by 0.4 eV per atom on average, and a compound carries its elements' errors in proportion.", "A label such as F1 counts that element's sites, in the structure's order.", "The formation energy is relative to fcc Cu, hcp Mg and F₂ molecules.", "In our tests on oxides and fluorides of Cu or Ag that is beyond divalent, the gap in r²SCAN was typically 45 to 65% narrower than HSE06's, which may itself be too wide."], "structure": {"cell": {"a": 5.276, "b": 4.951, "c": 10.578, "beta": 108.86}, "sites": [["Cu", "4e", 0.3718, 0.2399, 0.3153], ["Mg", "2a", 0, 0, 0], ["F", "4e", 0.0861, 0.1994, 0.1735], ["F", "4e", 0.1711, 0.2234, 0.4199], ["F", "4e", 0.3404, 0.7127, 0.5447], ["F", "4e", 0.4288, 0.7468, 0.288]], "relaxed_in": "r²SCAN", "before_relaxation": {"source": "a guess, made by putting other elements into another crystal's structure, and relaxing or resizing it with learned potentials", "space_group": "P2_1/c", "cell": {"a": 5.249, "b": 5.183, "c": 10.402, "beta": 109.14}, "sites": [["Cu", "4e", 0.3741, 0.2338, 0.3215], ["Mg", "2a", 0, 0, 0], ["F", "4e", 0.0863, 0.1852, 0.1777], ["F", "4e", 0.1693, 0.2214, 0.4262], ["F", "4e", 0.3391, 0.709, 0.5351], ["F", "4e", 0.4239, 0.733, 0.2813]]}}, "values": {"formation_energy_eV_per_atom": -2.152, "energy_above_hull_meV_per_atom": 103, "cohesive_energy_eV_per_atom": 3.66, "band_gap_eV": 1.16, "gap_is_direct": false, "least_direct_gap_eV": 1.22, "density_g_per_cm3": 3.85, "volume_Å3_per_atom": 11.89, "magnetic_order": "none", "dimensions_of_bonding": 3, "is_polar": false, "nearest_neighbours_Å": {"Cu–F": 1.75, "Mg–F": 1.98}, "neighbours": {"Cu": "6 F (4 at 1.75 to 1.76 and 2 at 2.49 to 2.55 Å) [CuF₄ square]", "Mg": "6 F (2 at 1.98 and 4 at 2.00 Å) [MgF₆ octahedron, angles 83 to 97°]", "F1": "1 Cu at 1.76 Å and 1 Mg at 2.00 Å", "F2": "1 Cu at 1.76 Å and 1 Mg at 1.98 Å", "F3": "1 Cu at 1.76 Å and 1 Mg at 2.00 Å", "F4": "3 Cu (1 at 1.75, 1 at 2.49 and 1 at 2.55 Å)"}, "shortest_distances_of_other_pairs_Å": {"Cu–Cu": 3.33, "Cu–Mg": 3.44}, "lowest_mixture_of_other_formulas": [{"formula": "CuF3", "space_group": "R-3c", "share_of_atoms": 0.727, "formation_energy_eV_per_atom": -1.662, "structure_is_from": "our own calculations"}, {"formula": "MgF2", "space_group": "P4_2/mnm", "share_of_atoms": 0.273, "formation_energy_eV_per_atom": -3.835, "structure_is_from": "the Materials Project"}], "energy_above_that_mixture_meV_per_atom": 103}, "notes_on_the_results": {"notes": ["Through its 6 F, Cu shares edges with 2 Cu, and corners with 2 Cu (Cu–F–Cu 158°) and 3 Mg. Through its 6 F, Mg shares corners with 6 Cu.", "Learned potentials relaxed some other structures of this formula and put them higher, and DFT didn't calculate them, so one may still be lower. The nearest is in space group I422, and is estimated to lie about 30 meV per atom higher.", "The relaxed crystal is itself among the listed phases, one built by analogy with a form of MgAu₂F₈.", "No lower state came from starting with parallel or opposed spins.", "The band gap is indirect, from a point near k = (0.5, 0.45, 0) to the zone-boundary point k = (0.5, 0, 0). The least direct gap lies at a point near k = (0.49, 0.44, 0). Here k is in the reciprocal axes of the conventional cell."]}, "run_times": {"relaxation_and_ground_state": ["The learned potential PET-MAD, first guess at the structure, which DFT may not use (22 atoms): 19 s on 4 vCPUs (AMD EPYC).", "r²SCAN single point, 3 runs (22 atoms, 40 k-points): from 12 s (light settings) to 30 s (spin-polarised, light settings) on 4 vCPUs (AMD EPYC), summing to 67 s.", "r²SCAN single point (22 atoms, 144 k-points): 9 s on 16 vCPUs (AMD EPYC).", "r²SCAN relaxation (22 atoms, 40 k-points, 6 steps): 11 s on 16 vCPUs (AMD EPYC).", "r²SCAN single point with band energies, 3 runs (22 atoms, 40 k-points): from 11 s (bands at 37 k-points) to 15 s (bands at 97 k-points) on 16 vCPUs (AMD EPYC), summing to 39 s.", "Together these used 21 vCPU-minutes."]}}